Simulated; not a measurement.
{"material": "A free film of monoclinic (P2₁/c) HfO2 with (-101) faces, 8 layers of cations thick, at its crystal's own lattice, with 3 × (O replaced by 2 F) on each face of the cell", "series": ["A free film of monoclinic (P2₁/c) HfO2 with (-101) faces, 8 layers of cations thick, at its crystal's own lattice, with both faces ended alike. What changes is the ending.", "A free film of HfO2 with faces that come from the fluorite cube's {110}, 8 layers of cations thick, at its crystal's own lattice, with 3 × (O replaced by 2 F) on each face of the cell. What changes is the phase and its face.", "A free film of monoclinic (P2₁/c) HfO2 with (-101) faces, 8 layers of cations thick, at its crystal's own lattice, with n × (O replaced by 2 F) on each face of the cell. What changes is the number n.", "A free film of a compound in the phase monoclinic (P2₁/c) with (-101) faces, 8 layers of cations thick, at its crystal's own lattice, with 3 × (O replaced by 2 F) on each face of the cell. What changes is the compound."], "method": "Plane-wave PAW DFT in VASP 6.6.1, with static nuclei and a 600 eV cutoff, on a neutral periodic film of Hf16O26F12 with 14 Å of vacuum and a dipole correction. It was cut from the crystal's r²SCAN+rVV10 structure (indexed on a cell of 5.087, 5.183 and 5.249 Å at 90.0°, 99.3° and 90.0°), with a face of 5.183 × 6.693 Å at 90.0°. Energies are on a 2×1 k-mesh that is shifted off Γ. Levels are on a 2×2 one with Γ, which can miss a band's edge, and so are HSE06's energies, as differences from r²SCAN+rVV10's. One-shot HSE06 is HSE06's energy and levels on r²SCAN+rVV10's orbitals, without self-consistency. There is no vibrational energy, substrate or electrode. The learned potential PET-MAD, with an electrostatic term of ours, relaxed 812 arrangements of a face on 2 cuts of the crystal, with the inside held, and then 52 whole films. With its steps, r²SCAN+rVV10 relaxed 4 structures, and this is the lowest that keeps the phase. The others ended +1.83, +1.94 and +2.06 eV from it. No larger cell was searched, and no other phase unless the film fell into it. Every atom was free, with no symmetry. The other functionals' values are single points on that structure and on its crystal's. By our own marks, a film keeps its phase if at most a twentieth of its middle layers' bonds break, as few are new, and as vectors they lie within 0.42 Å of the crystal's on average. A bond that moves by over 1.2 Å counts as broken.", "known_errors": ["We have no measured energy for this sort of ending.", "The crystals' ionisation energies in HSE06, one-shot or self-consistent, against 9 from photoemission on oxides and GaN: 7% off on average (our mark is 10%), and 3 are too large in size; the changes between them are 71% off (mark 50%), and 24 of 27 go the right way. This missed our marks.", "A search with twice the effort, from another seed, found a lower form, by over 0.02 J/m², in 3 of 34 films with an ending or moved ions that keep their phase. The largest gain was 0.09 J/m², or 8% of their mean surface energy.", "The records give the forms so found, but a film with no such start may have missed as much.", "In PBEsol, Quantum ESPRESSO's energies for each area differ from VASP's by 1.1% on average, in 82 of our bare films.", "On average over the 348 of our bare HfO2 films that had both, one-shot HSE06 differs from self-consistent HSE06 by 0.3% in the energy for each area, +0.05 eV (+0.6%) in the ionisation energy and +0.13 eV (+2.5%) in the gap.", "Another code, our DFT code, with its own PAW files, puts the polar, antipolar and tetragonal crystals' r²SCAN+rVV10 energies over the monoclinic's within 2.1 meV per cation of VASP's, and within 3.5%."], "thickness_at_the_crystal's_density_nm": 1.57, "r²SCAN+rVV10_phase": "Of the 76 bonds that its middle has as cut, it has broken 0, and it has made 0 new. As vectors they lie 0.03 Å from the crystal's. The coordination there is 6.8. So it keeps its phase.", "energies": {"about": "The film's energy over that of its crystal and the gases, for the area of its two faces, so it's their mean. The cell takes up 12 HF and gives off 6 H2O, as free molecules at 0 K.", "surface_energy_J_per_m2": {"r²SCAN+rVV10": -1.299, "r²SCAN": -1.432, "PBEsol": -1.211, "LDA": -1.386, "one-shot HSE06": -1.251}, "the_compound's_usual_phase": "monoclinic (P2₁/c)", "the_film's_energy_over_that_phase's_crystal_and_the_gases_meV_per_cation": {"r²SCAN+rVV10": -351.5, "r²SCAN": -387.5, "PBEsol": -327.8, "LDA": -375.2, "one-shot HSE06": -338.5}, "coverage": "8.65 × (O replaced by 2 F) per nm²", "energy_of_the_change_from_the_bare_film_eV": {"for": "each (O replaced by 2 F)", "r²SCAN+rVV10": -2.273, "r²SCAN": -2.199, "PBEsol": -1.953, "LDA": -2.237, "one-shot HSE06": -1.965, "methods_agree_on_the_sign": "yes"}}, "r²SCAN+rVV10_stress": {"about": "The film's stress beyond its crystal's, as the mean of its two faces. It's positive where a face would shrink, and x is along the cell's first axis.", "surface_stress_N_per_m": {"xx": -0.45, "yy": -0.16, "xy": -0.31}}, "levels_eV": {"the_top's_vacuum_over_the_bottom's": {"r²SCAN+rVV10": 0.01, "r²SCAN": 0.01, "PBEsol": 0.01, "LDA": 0.01}, "about_the_edges": "Against the vacuum beside each face. The film's own edges are its last filled and first empty levels, wherever in the film they lie. The crystal's edges are those of the bulk, placed by the mean potential at the middle layers' cations, so they leave out surface states and confinement.", "the_film's_own_edges": {"r²SCAN+rVV10": {"top": {"ionisation_energy": 8.96, "electron_affinity": 4.25}, "bottom": {"ionisation_energy": 8.95, "electron_affinity": 4.24}, "gap": 4.71}, "one-shot HSE06": {"top": {"ionisation_energy": 9.7, "electron_affinity": 3.77}, "bottom": {"ionisation_energy": 9.69, "electron_affinity": 3.76}, "gap": 5.93}}, "the_crystal's_edges": {"r²SCAN+rVV10": {"top": {"ionisation_energy": 8.91, "electron_affinity": 4.35}, "bottom": {"ionisation_energy": 8.9, "electron_affinity": 4.35}, "gap": 4.55}, "one-shot HSE06": {"top": {"ionisation_energy": 9.65, "electron_affinity": 3.89}, "bottom": {"ionisation_energy": 9.64, "electron_affinity": 3.88}, "gap": 5.76}}, "change_in_the_crystal's_ionisation_energy_from_the_bare_film_as_the_faces'_mean": {"r²SCAN+rVV10": 1.87, "one-shot HSE06": 1.86, "methods_agree_on_the_sign": "yes"}}, "r²SCAN+rVV10_structure": {"about": "Coordinations are Hoppe's effective ones, with their weighted bond lengths. An anion's charge is Bader's, with its hydrogens'. A face's anions are those down to 1.2 Å under its outer layer of cations.", "space_group_within_0.05_A": "P-1", "its_cut_leaves_two_like_faces": true, "the_crystal": {"coordination": 6.8, "bond_A": 2.125, "bader_charge_e": 2.65, "anions": ["4 O on 3 cations at 2.08 Å, -1.30 e", "4 O on 4 cations at 2.19 Å, -1.35 e"]}, "layers_of_cations_from_the_top": {"coordination": [6.6, 7.3, 6.8, 6.8, 6.8, 6.8, 7.3, 6.6], "bond_A": [2.078, 2.135, 2.127, 2.125, 2.124, 2.127, 2.135, 2.078], "bader_charge_e": [2.75, 2.69, 2.66, 2.65, 2.65, 2.66, 2.69, 2.75]}, "each_face's_anions_and_any_foreign_ones_inside": {"top": ["1 F on 1 cation at 1.88 Å, -0.65 e", "5 F on 2 cations at 2.11 Å, -0.73 e", "1 O on 4 cations at 2.16 Å, -1.32 e"], "bottom": ["1 F on 1 cation at 1.88 Å, -0.65 e", "5 F on 2 cations at 2.11 Å, -0.73 e", "1 O on 4 cations at 2.16 Å, -1.32 e"]}, "cell_A": [[5.183, 0.0, 0.0], [0.0, 6.693, 0.0], [0.0, 0.0, 32.1]], "fractional_positions": {"F": "0.9416 0.7633 0.7824; 0.7903 0.3998 0.7435; 0.2750 0.3802 0.7421; 0.4122 0.7508 0.7398; 0.6238 0.0718 0.7148; 0.0851 0.9106 0.7002; 0.9145 0.8650 0.2996; 0.3756 0.7037 0.2848; 0.5876 0.0246 0.2599; 0.7247 0.3953 0.2576; 0.2094 0.3754 0.2560; 0.0590 0.0099 0.2176", "Hf": "0.0450 0.6316 0.7335; 0.5437 0.3607 0.6921; 0.4580 0.8671 0.6755; 0.9602 0.6127 0.6293; 0.0418 0.1300 0.6147; 0.5396 0.8714 0.5693; 0.4589 0.3871 0.5523; 0.9588 0.1288 0.5085; 0.0404 0.6468 0.4911; 0.5403 0.3885 0.4473; 0.4597 0.9042 0.4303; 0.9575 0.6456 0.3849; 0.0391 0.1630 0.3704; 0.5413 0.9084 0.3242; 0.4556 0.4149 0.3075; 0.9546 0.1438 0.2661", "O": "0.7510 0.6472 0.6865; 0.2661 0.5749 0.6746; 0.3482 0.1625 0.6552; 0.8408 0.3217 0.6515; 0.7514 0.9065 0.6273; 0.2400 0.8393 0.6177; 0.1531 0.4170 0.5921; 0.6530 0.5807 0.5901; 0.7411 0.1636 0.5656; 0.2585 0.0940 0.5567; 0.3437 0.6785 0.5313; 0.8450 0.8384 0.5295; 0.7586 0.4229 0.5042; 0.2405 0.3528 0.4954; 0.1541 0.9372 0.4702; 0.6555 0.0972 0.4683; 0.7408 0.6816 0.4429; 0.2581 0.6120 0.4340; 0.3462 0.1949 0.4095; 0.8462 0.3586 0.4076; 0.7593 0.9363 0.3820; 0.2479 0.8692 0.3723; 0.1583 0.4540 0.3481; 0.6509 0.6130 0.3445; 0.7332 0.2007 0.3250; 0.2484 0.1285 0.3131"}}, "notes_on_the_results": {"doubts": ["It lies on another cut of the crystal than the one that breaks the fewest bonds, on which it ended higher or left its phase. Its cut leaves part of a rumpled layer on each face, so each of its layers here joins parts of two. Like films may lie on either cut, and a difference between them can be mainly due to that.", "The bare film that its change counts from lies on another cut of the crystal, so that change includes rearranging the film from one cut to the other."]}, "run_times": ["a crystal's r²SCAN+rVV10 relaxation in VASP, with steps from PET-MAD (12 atoms): 473 s on 16 vCPUs (AMD EPYC).", "a search of the faces with the learned potential PET-MAD, 7 runs (48 to 54 atoms): 101 to 237 s each on 16 vCPUs (AMD EPYC).", "a film's r²SCAN+rVV10 relaxation in VASP, with steps from PET-MAD, 5 runs (48 to 54 atoms): 427 to 784 s each on 16 vCPUs (AMD EPYC, Intel Xeon).", "relaxations with the learned potential PET-MAD, 4 runs (48 to 54 atoms): 28 to 50 s each on 8 vCPUs (AMD EPYC, Intel Xeon).", "a film's single points in VASP, in r²SCAN+rVV10, r²SCAN, PBEsol and the LDA, with Bader's charges by critic2, 2 runs (48 to 54 atoms): 663 to 989 s each on 16 vCPUs (AMD EPYC).", "a film's one-shot HSE06 single point in VASP, after one in r²SCAN+rVV10, 2 runs (48 to 54 atoms): 652 to 672 s each on 16 vCPUs (AMD EPYC, Intel Xeon).", "a crystal's single points in VASP, in r²SCAN+rVV10, r²SCAN, PBEsol and the LDA, with Bader's charges by critic2 (12 atoms): 165 s on 8 vCPUs (Intel Xeon).", "a crystal's one-shot HSE06 single point in VASP, after one in r²SCAN+rVV10, 2 runs (12 atoms): 103 to 135 s each on 8 vCPUs (AMD EPYC, Intel Xeon).", "a crystal's single points in VASP, in r²SCAN+rVV10, r²SCAN, PBEsol and the LDA, with Bader's charges by critic2 (12 atoms): 176 s on 16 vCPUs (AMD EPYC).", "a film's HSE06 single point in VASP, after one in r²SCAN+rVV10 (48 atoms): 3,932 s on 32 vCPUs (AMD EPYC).", "a crystal's HSE06 single point in VASP, after one in r²SCAN+rVV10 (12 atoms): 998 s on 16 vCPUs (AMD EPYC).", "a molecule's r²SCAN+rVV10 relaxation in VASP, and its single points in the other functionals, 2 runs (2 to 3 atoms): 457 to 496 s each on 16 vCPUs (AMD EPYC)."]}